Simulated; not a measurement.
{"formula": "Ta3Mn2Fe", "space_group": "P4/mmm", "property": "Bader charges", "method": {"name": "r²SCAN, with Bader's analysis of the density", "program": "our DFT code", "known_error": "In our tests on over 100 crystals, our DFT code's and VASP's mean charges of an element differed by 0.01 e in the median, and by about 0.3 e at most, in perchlorates, where our DFT code's match a calculation with all the electrons."}, "notes": ["A Bader charge is not an oxidation state: in a salt it's usually smaller, and in an alloy it also counts how the atoms share the space.", "Our own script averages the atoms' charges, and gives any maximum of the density on a bond between two like atoms of a non-metal or metalloid to those atoms.", "Electrons between the atoms, as in an electride, count as an atom's unless the density has a maximum there.", "The values leave out spin–orbit coupling.", "The remaining notes are on the crystal's structure and ground state.", "r²SCAN puts the magnetic metals Cr, Fe and Co too low in energy beside many of their compounds, so one that has been made can seem unstable, most of all where that element is among its competing phases.", "r²SCAN can give a metal moments that are too large, or that the real one lacks, and can choose the wrong order."], "caution": "The crystal's structure or ground state is in some doubt; see the notes after the results.", "values": {"mean_charges_e": {"Ta": 0.77, "Mn": -0.73, "Fe": -0.86}, "mean_basin_volumes_Å3": {"Ta": 14.5, "Mn": 13.7, "Fe": 14.0}}, "structure": {"cell": {"a": 3.053, "c": 9.123}, "sites": [["Ta", "1a", 0, 0, 0], ["Ta", "2g", 0, 0, 0.3325], ["Mn", "2h", 0.5, 0.5, 0.1671], ["Fe", "1d", 0.5, 0.5, 0.5]], "relaxed_in": "r²SCAN", "starting_structure": "a calculated one from the Alexandria database"}, "ground_state": {"method": "r²SCAN", "program": "our DFT code", "energy_above_hull_meV_per_atom": 26, "magnetic_order": "ferromagnetic", "kind_of_order_is_decided_in_this_method": false}, "notes_on_the_results": {"notes": ["The remaining notes are on the crystal's structure and ground state.", "The magnetic order is undecided, since the lowest states are too close to rank with confidence."]}, "run_times": {"this_property": ["Our DFT code, r²SCAN single point with Bader charges (6 atoms, 1,024 k-points, spin-polarised): 80 s on 4 vCPUs (AMD EPYC)."]}}